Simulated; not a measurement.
{"formula": "ZrC", "space_group": "Fm-3m", "property": "relaxed structure and ground state", "method": {"name": "OFR2", "program": "VASP 6.6.1", "in_general": "The crystal is relaxed with density functional theory in VASP, a plane-wave PAW code, using OFR2, a meta-GGA functional that takes the density's Laplacian in place of the orbitals' kinetic energy, with spin. DFT starts from a learned potential's guess (PET-MAD or PET-OMat) where that lies near the starting structure, and from the starting structure too where the guess goes far. A few collinear magnetic orders are tried wherever a moment survives, and the relaxation keeps the starting symmetry unless such an order lowers it. All this is at 0 K, for perfectly ordered crystals, without zero-point energy, spin–orbit coupling, a Hubbard U or long-range dispersion forces. VASP gives the energies, forces and stresses, and our own optimiser moves the atoms and the cell, with the stress corrected for the finite cutoff. In our tests 14 of 17 magnets with up to four atoms gave a result, for 4 to 38 core-hours each, and most larger ones hadn't after three hours on 16 CPUs. Its stress missed its energy's slope by enough to move the volumes of elemental H, Mn and Fe by 4 to 5%, and its forces on Zr were noisy by up to 0.08 eV/Å. Two elements that it doesn't take here converged in it to energies that seem too low by over 0.1 eV per atom, and a compound could do the same.", "caveats": ["In our tests this functional took one or more elements, which it isn't run on, to energies that seem too low by over 0.1 eV per atom. A compound could do the same."]}, "values": {"volume_Å3_per_atom": 12.98, "density_g_per_cm3": 6.6, "formation_energy_eV_per_atom": -1.046, "band_gap_eV": 0.0, "magnetic_order": "none"}, "structure": {"cell": {"a": 4.7}, "sites": [["Zr", "4a", 0, 0, 0], ["C", "4b", 0.5, 0.5, 0.5]], "relaxed_in": "OFR2", "starting_structure": "a measured one from the Crystallography Open Database", "before_relaxation": {"space_group": "Fm-3m", "cell": {"a": 4.7}, "sites": [["Zr", "4a", 0, 0, 0], ["C", "4b", 0.5, 0.5, 0.5]]}}, "measured": ["Measured at 298 K: a = 4.700 Å (Journal of Solid State Chemistry, 2012; COD 1562921). The relaxed volume is the same."], "notes_on_the_results": {"notes": ["Relaxed ZrC: space group Fm-3m, 2 atoms in the primitive cell, 12.98 Å³ per atom, 6.60 g/cm³", "Neighbours: Zr has 6 C at 2.35 Å and 12 Zr at 3.32 Å [ZrC₆ octahedron]. C has 6 Zr at 2.35 Å.", "Formation energy: −1.046 eV per atom, from hcp Zr (space group P6_3/mmc) and graphite (space group P6_3/mmc).", "Magnetism: no moments. No lower state came from starting with parallel spins.", "Band gap (OFR2): none, so it is a metal. Its electrons could fill whole bands, but these overlap the next by at least 1.30 eV. The density of states at the Fermi level, averaged over about 0.1 eV, is 0.14 per eV per atom."]}, "run_times": {"this_calculation": ["VASP, OFR2 single point, 3 runs (2 atoms, light settings): from 3.8 min (12×12×12 k-mesh) to 6.0 min (12×12×12 k-mesh, spin-polarised) on 4 vCPUs (Intel Xeon), summing to 15 min.", "The learned potential PET-OMat, finite-difference Hessian to precondition DFT's relaxation, 2 runs (2 atoms): 7 to 10 s each on 4 vCPUs.", "VASP, OFR2 relaxation, 2 runs (2 atoms, 3 steps): 6.1 min (16×16×16 k-mesh) and 8.3 min (12×12×12 k-mesh) on 4 vCPUs (Intel Xeon).", "VASP, OFR2 single point with band energies (2 atoms, 12×12×12 k-mesh, bands at 145 k-points): 5.5 min on 4 vCPUs (Intel Xeon).", "Together these used 2.3 vCPU-hours."]}}